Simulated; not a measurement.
{"formula": "Mg3TeO6", "space_group": "R-3", "property": "point defect", "of": {"defect": "Sb on Te's site", "site": ["Te", "3a", 0, 0, 0]}, "method": {"name": "HSE06 supercell at one k-point, with the atoms held where r²SCAN left them after a search in PBEsol, and corrected for its size", "program": "VASP 6.6.1, with our DFT code for the band gap and the permittivities, and pydefect 0.10.1 for the correction", "known_error": "Only two deep acceptors' levels were checked, which were 0.06 and 0.13 eV deeper than measured; it binds localised holes less deeply than our study in r²SCAN, by up to 2 eV in the widest gaps."}, "notes": ["Charges from +1 to −1 were calculated, in a supercell of 80 atoms whose images lie 10.3 Å apart. There, at one mean-value k-point, away from Γ, VASP relaxed twelve defect structures with PBEsol, and then, with r²SCAN, the best at each charge that the defect held. A relaxation stops, often at its first step in the second functional, once it is predicted to gain under 4 meV more in the first or 8 meV in the second, and that gain is counted. One that runs out of steps may have up to 50 meV left. The size correction (after Kumagai and Oba) uses a static permittivity of 7.6 to 9.2 by axis. Of two sites it is on the one that is lowest at a charge of −1, by 0.08 eV in PBEsol. Its other charges were started only there, and on another site its levels may differ.", "VASP then ran HSE06 on three of the defect's structures and on the perfect cell, with the atoms held. Those are the states that were stable in r²SCAN or might become so, and the hybrid hasn't tested any other charge. The valence-band top is the perfect cell's highest level, moved by r²SCAN's step from its k-point to the true top, and the gap of 5.1 eV is HSE06's by our DFT code. These values leave out spin–orbit coupling, which hardly changes the ground state's gap.", "This Sb has no valence electron left to give once the defect's charge is −1, so at +1 the further holes are on the host's atoms. Only the nearest neighbours are listed, so longer bonds may be left out.", "The remaining notes are on the crystal's structure and ground state.", "The gap in r²SCAN is typically 20 to 30% too narrow, by our tests."], "caution": "Some of these results are doubtful; see the notes after them.", "structure": {"cell": {"a": 8.6, "c": 10.323}, "sites": [["Mg", "18f", 0.0404, 0.2654, 0.2111], ["Te", "3a", 0, 0, 0], ["Te", "3b", 0, 0, 0.5], ["O", "18f", 0.025, 0.1857, 0.8844], ["O", "18f", 0.0291, 0.2017, 0.4006]], "relaxed_in": "r²SCAN", "starting_structure": "a calculated one from the Materials Project"}, "values": {"host_band_gap_eV": 5.1, "stable_charges": [1, 0, -1], "further_charges_may_be_stable": true, "transition_levels": [{"charges": "+1/0", "above_valence_band_eV": 0.35, "below_conduction_band_eV": 4.75}, {"charges": "0/-1", "above_valence_band_eV": 0.8, "below_conduction_band_eV": 4.3}]}, "ground_state": {"method": "r²SCAN", "program": "our DFT code", "energy_above_hull_meV_per_atom": 0, "magnetic_order": "none"}, "notes_on_the_results": {"notes": ["As the Fermi level rises through the gap, the defect's charge goes from +1 to 0, then −1. (+1/0) lies 0.35 eV above the valence-band top and 4.75 eV below the conduction-band bottom. (0/−1) lies 0.80 eV above the valence-band top and 4.30 eV below the conduction-band bottom.", "Counting from the valence-band top, the study from r²SCAN's energies, in the same gap, has (0/−1) at 1.51 eV. That study's energy at a charge of 0 isn't plain r²SCAN's, whose self-interaction tends to spread a carrier. The trapped hole's energy is taken from its orbital, as calculated in the same structure without that carrier.", "At a charge of −1, it has 6 O at 1.97 Å, where Te had 6 O at 1.92 Å. At a charge of 0, with one unpaired electron and 86% of the atoms' spin on two O, it has 6 O at 1.93 to 2.01 Å, where Te had 6 O at 1.92 Å. At a charge of +1, it has 6 O at 1.90 to 2.09 Å, where Te had 6 O at 1.92 Å.", "At a charge of +1, HSE06 leaves a force of 0.7 eV/Å, net of any in the perfect cell, on an atom, so that state might gain up to some tenths of an eV by relaxing. With self-interaction taken out, the study in r²SCAN traps a hole 1.51 eV from the valence-band top, at a charge of 0. Methods can differ by half an eV or more on such a carrier, even on one structure.", "No starting structure put a second hole into the first one's distortion, so a state with two may lie lower than any here, which would deepen its level or add one.", "In the study in r²SCAN, the last hole at a charge of +1 is bound hardly more deeply, if at all, than one that traps itself in the perfect crystal, which gains 0.80 eV with its self-interaction avoided. So it may belong or pass to the host, and that charge may not be stable. HSE06 often makes so wide a gap too narrow, by a few tenths of an eV or, in the widest, by over 2 eV, so levels may lie further from one edge or both than is given, and one just inside the true gap may be missed.", "The remaining notes are on the crystal's structure and ground state.", "Learned potentials relaxed some other structures of this formula and put them higher, and DFT didn't calculate them, so one may still be lower."]}, "run_times": {"this_property": ["Our DFT code, r²SCAN single point (20 atoms, 54 k-points): 5 s on 4 vCPUs (AMD EPYC 9R45).", "Our DFT code, HSE06 single point with band energies (20 atoms, 3×3×3 k-mesh, bands at 2 k-points): 34 s on 16 vCPUs (AMD EPYC).", "Our DFT code, r²SCAN single point with band energies (20 atoms, 108 k-points, bands at 4 k-points): 10 s on 4 vCPUs (AMD EPYC).", "Our DFT code, r²SCAN DFPT Γ-point phonons, permittivity and Born charges with their ground state (20 atoms, 54 k-points, further k-points of its own for the field's response): 30 s on 16 vCPUs (AMD EPYC).", "pydefect, finite-size charge corrections, 19 runs: 2 to 3 s each on 4 vCPUs (AMD EPYC), summing to 46 s.", "Its runs, timed or not, include those on the perfect crystal, and the semilocal search for the defect's structures."]}}